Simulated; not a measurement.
{"formula": "LaIrO3", "space_group": "Pnma", "property": "surface energy and band edges", "of": {"face": "(0 1 0)", "termination": "half a plane of Ir, with O at 0.40 Å beneath it as cut"}, "method": {"name": "r²SCAN on a slab, with HSE06 for the band edges that are marked so", "program": "dft", "known_error": "In our tests on ten faces, ionisation energies were on average 0.4 eV off in HSE06 and 0.8 in r²SCAN, and up to 1.1 and 1.7 too low (MgO), and seven faces' affinities 0.3 and 0.4 eV off on average, and up to 0.9 and 1.2; the surface energy is untested."}, "notes": ["The band edges are the crystal's own, and leave out the face's states in the gap.", "The cut leaves half of one plane on each side, and a face that ends in a whole plane can have very different values.", "The cut breaks 18.7 Ir–O (2.07 to 2.11 Å) and 12.5 La–O (2.75 Å) bonds per nm², for the two new faces together.", "The slab is bare and stoichiometric. A learned potential (PET-OMat) chose its cut and starting positions, from which r²SCAN relaxed it, with its middle held. A reconstruction may have been missed.", "The values leave out spin–orbit coupling.", "The remaining notes are on the crystal's structure and ground state.", "In our tests on compounds of Rh, Ir, Pd, Pt or Au with oxygen or a halogen, the gap in r²SCAN was typically 30 to 50% narrower than HSE06's, which may itself be too wide."], "caution": "Some of these results are doubtful; see the notes after them.", "structure": {"cell": {"a": 5.897, "b": 7.928, "c": 5.446}, "sites": [["La", "4c", 0.0715, 0.25, 0.4775], ["Ir", "4a", 0, 0, 0], ["O", "4c", 0.4703, 0.25, 0.6044], ["O", "8d", 0.1978, 0.5509, 0.6866]], "relaxed_in": "r²SCAN", "starting_structure": "a calculated one from the Alexandria database", "slab": {"atoms": 120, "thickness_A": 23.8, "surface_cell": {"a": 5.9, "b": 10.89, "gamma": 90.0}}}, "values": {"surface_energy_J_per_m2": 1.65, "ionisation_energy_eV": 5.37, "electron_affinity_eV": 4.27, "ionisation_energy_hse06_eV": 5.83, "electron_affinity_hse06_eV": 3.53, "gap_at_face_eV": 0.09, "empty_surface_states_below_conduction_bottom_eV": 1.01, "tensile_surface_stress_averaged_over_directions_N_per_m": 0.6, "outer_atoms_move_out_from_slab_middle_A": {"Ir": -0.3}}, "ground_state": {"method": "r²SCAN", "program": "dft", "energy_above_hull_meV_per_atom": 75, "magnetic_order": "none"}, "notes_on_the_results": {"notes": ["Relaxing moves O atoms by up to 1.3 Å, so the values are of a face that has rearranged, and may no longer end as it was cut.", "The band edges in HSE06 rest on its gap for the crystal, of 2.30 eV. In our tests on eight semiconductors of Ru or Ir, HSE06's gaps were 0.3 eV wider than measured on average, and r²SCAN's were the nearer in six."]}, "run_times": {"this_property": ["The learned potential PET-OMat, first guess at the structure, which DFT may not use (20 atoms): 9 s on 4 vCPUs (AMD EPYC).", "The learned potential PET-OMat, screening and relaxations of candidate slabs, 3 runs (at most 128 atoms): from 1.8 min (1 face) to 12 min (13 faces) on 16 vCPUs, summing to 15 min.", "r²SCAN relaxation in a fixed cell (40 atoms, 9 k-points, cell with vacuum, 12 steps): 78 s on 4 vCPUs (AMD EPYC 9R05).", "r²SCAN relaxation in a fixed cell (40 atoms, 35 k-points, cell with vacuum, 9 steps): 2.0 min on 16 vCPUs (AMD EPYC).", "r²SCAN single point, 2 runs: 19 s (20 atoms, 840 k-points) and 2.6 min (40 atoms, 70 k-points, cell with vacuum) on 16 vCPUs (AMD EPYC).", "r²SCAN relaxation in a fixed cell, 4 runs (cell with vacuum): from 45 s (60 atoms, 15 k-points, 7 steps) to 2.3 min (120 atoms, 12 k-points, 7 steps) on 16 vCPUs (AMD EPYC), summing to 5.8 min.", "r²SCAN relaxation in a fixed cell (40 atoms, 9 k-points, cell with vacuum, 10 steps): 1.7 min on 4 vCPUs (Intel Xeon 6975P-C).", "r²SCAN single point, 6 runs: from 11 s (40 atoms, 75 k-points) to 84 s (60 atoms, 70 k-points, cell with vacuum) on 16 vCPUs (AMD EPYC), summing to 4.5 min.", "r²SCAN single point, 4 runs: from 25 s (40 atoms, 9 k-points, cell with vacuum) to 98 s (40 atoms, 24 k-points, cell with vacuum) on 4 vCPUs, summing to 3.2 min.", "HSE06 single point with band energies (20 atoms, 64 k-points, bands at 1 k-point): 78 s on 16 vCPUs (Intel Xeon).", "r²SCAN single point with band energies, 2 runs (20 atoms, bands at 1 k-point): 10 s (36 k-points) and 16 s (64 k-points) on 4 vCPUs (AMD EPYC).", "r²SCAN single point with band energies, 2 runs (cell with vacuum): 70 s (60 atoms, 24 k-points, bands at 22 k-points) and 2.6 min (120 atoms, 15 k-points, bands at 18 k-points) on 16 vCPUs (AMD EPYC).", "HSE06 single point, 3 runs (cell with vacuum): from 91 s (40 atoms, 9 k-points) to 4.4 min (80 atoms, 6 k-points) on 16 vCPUs (AMD EPYC), summing to 8.2 min.", "Together these used 12 vCPU-hours.", "These runs were for 3 cuts of its faces together."]}}